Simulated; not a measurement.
{"step": "CC(O)CHC(C)O* → CC(O)CHCO* + C*", "face": "Rh(211)", "about": "Part of a network of reactions for the thermal atomic layer deposition of Rh on itself. The slab was cut from the crystal at rev-vdW-DF2's lattice (a = 3.811 Å), and is 8.4 Å thick, with its lowest 50% of atoms held. It has (111) terraces three atoms wide, between (100) steps. In rev-vdW-DF2's tests of this slab with Cl, CO and an adatom, a finer k-mesh than the energies' moved an energy of adsorption by up to 0.02 eV (1.3%), a wider cell (where the site was the same) by 0.006 eV (0.4%), and more held layers by 0.03 eV (1.7%), where the percentages are of those energies' mean size. The clean slab has no moment in rev-vdW-DF2, but r²SCAN+rVV10 has a magnetic state that is 2 meV an atom lower, which isn't used.", "method": "Plane-wave PAW DFT in our DFT code. rev-vdW-DF2 made the structures and vibrations, from starts that learned potentials proposed, and r²SCAN+rVV10, optB88-vdW and RPBE are single points on those structures. optB88-vdW is close kin to rev-vdW-DF2, so their agreement shows little, and RPBE has no dispersion, so it binds large fragments too weakly. A star marks what is adsorbed. Each fragment is alone in its cell on a clean face, where a film that grows is crowded and rough. Energies are electronic, with no zero-point energy unless they say so. The slab is Rh72, with its lowest 36 atoms held, in a cell of 1.07 nm² by 25 Å, with a dipole correction. Its k-mesh is 2×2 shifted for structures and 3×3 for energies, which are extrapolated from a Gaussian smearing of 0.2 eV. Each energy had a search for lower electronic states. rev-vdW-DF2's also tested for a magnet, and the other methods have spin only where it found one. Wavenumbers are with the slab held still, so by the reduced mass the stretch of a bond to one of its atoms is too low, by up to about half where that atom is much the lighter. Reactants and products are each at their lowest found, and apart, from runs that aren't among those timed here. Atoms count as bonded within 1.22 times the sum of their covalent radii plus 0.1 Å, and hollows of different stacking aren't told apart.", "search": "The learned potential PET-MAD began 18 scans and 40 guesses with the bonds half made, and refined the lowest, which it also tried at 24 other places. Another learned potential climbed from 32 copies of the lowest tops. DFT tried 4 of the lowest paths, and a lower one may exist. Moves between sites and conformers are taken to be faster than the step. One calculator jumped between all these structures, which is the likely cause of any warning on its trajectory's energy.", "known_errors": ["Against 15 barriers of small molecules on Ru, Rh, Ir and NiAl, derived from measurements (three are those of functionals that match molecular beams, one of them RPBE), the mean absolute error was 0.41 eV (46% of the mean size) in rev-vdW-DF2, 0.50 (55%) in r²SCAN+rVV10, 0.35 (39%) in optB88-vdW and 0.16 (18%) in RPBE. On average rev-vdW-DF2 put the 7 from the gas 0.56 eV (77%) too low, the 5 splittings on the surface 0.29 eV (31%) too low and the 3 recombinations 0.28 eV (22%) too high. In rev-vdW-DF2, 29 differences between them of over 0.2 eV (0.87 on average) were 58% off, and 86% had the right sign. So rev-vdW-DF2 missed our pass mark (0.2 eV and 25%, with differences under 50% off and 85% right in sign). RPBE met it. Trends between faces are barely tested. No measured case had a halogen, a precursor or a large ligand, or was on Mo or a silicide.", "A random 162 steps were searched again on PET-MAD alone, about three times as hard and from another seed. In rev-vdW-DF2 its top was over 0.1 eV lower (about 14% of a typical barrier) in 24, and that much higher in 11. Only 10 of the lower ones were converged saddles that lead to the products, and those were at most 0.5 eV lower.", "As a test of the program alone, VASP made r²SCAN+rVV10 single points on the same structures for 1099 steps of smaller fragments without spin. Its barriers differed from our DFT code's by a mean 0.004 eV (0.6% of their mean size), and by at most 0.03."], "outcome": "The top is a saddle that was converged on DFT's forces, with a negative curvature along its mode. DFT relaxations from its two sides gave the structures before and after it. Those could stop at 0.05 eV/Å, so either may be a shelf and no true minimum.", "top_above_the_reactants_eV": {"rev-vdW-DF2": 1.52, "r²SCAN+rVV10": 1.69, "optB88-vdW": 1.46, "RPBE": 1.2, "range": "0.49 eV, 33% of their mean size (0.23 eV without RPBE)"}, "reaction_energy_eV": {"rev-vdW-DF2": -0.02, "r²SCAN+rVV10": -0.12, "optB88-vdW": -0.05, "RPBE": -0.14, "range": "0.12 eV, of values near zero (0.10 eV without RPBE)", "signs": "too near zero to tell"}, "rates": {"about": "By transition-state theory, at kT/h over the highest in free energy of the top and the two sides, with no tunnelling, diffusion or count of equivalent paths. Where two fragments meet, a constant is per site, and is to be multiplied by both coverages. The adsorbate's atoms vibrate harmonically on a rigid slab, with imaginary modes and those under 50 cm⁻¹ raised to that, which understates the entropy of what is loosely bound.", "°C": [200, 300, 400], "forward": {"rev-vdW-DF2_zero_point_change_to_the_top_eV": -0.09, "rev-vdW-DF2_prefactor_over_the_top_at_300_°C_per_s": "1.3e+14", "log10_rate_constant_per_s": {"rev-vdW-DF2": [-1.2, 1.5, 3.5], "r²SCAN+rVV10": [-3.0, 0.1, 2.3], "optB88-vdW": [-0.6, 2.1, 3.9], "RPBE": [2.2, 4.4, 6.0], "range": [5.2, 4.3, 3.7], "range_without_RPBE": [2.4, 2.0, 1.6]}}, "backward": {"rev-vdW-DF2_zero_point_change_to_the_top_eV": -0.06, "rev-vdW-DF2_prefactor_over_the_top_at_300_°C_per_s": "2.1e+13", "log10_rate_constant_per_s": {"rev-vdW-DF2": [-2.5, 0.3, 2.3], "r²SCAN+rVV10": [-5.3, -2.0, 0.4], "optB88-vdW": [-2.2, 0.6, 2.6], "RPBE": [-0.3, 2.1, 3.8], "range": [5.0, 4.1, 3.4], "range_without_RPBE": [3.1, 2.6, 2.2]}}}, "in_rev-vdW-DF2": {"apart": {"CC(O)CHC(C)O*": "C to 3 Rh (×2); C to 2 Rh (×2); O to 1 Rh (×2); C to 1 Rh", "C*": "C to 5 Rh", "CC(O)CHCO*": "C to 3 Rh; O to 2 Rh; C to 1 Rh; O to 1 Rh"}, "along_the_path": {"before": {"eV_against_the_top_on_the_structures_mesh": -0.3, "parting_C1–C2_Å": 1.54, "bonded": "C to 3 Rh; C to 1 Rh (×2); C to 4 Rh"}, "top": {"eV_against_the_top_on_the_structures_mesh": 0.0, "parting_C1–C2_Å": 1.93, "bonded": "C to 3 Rh; C to 1 Rh (×2); C to 4 Rh"}, "after": {"eV_against_the_top_on_the_structures_mesh": -0.34, "parting_C1–C2_Å": 2.6, "bonded": "C to 3 Rh; C to 1 Rh (×2); C to 4 Rh"}}, "at_the_top": {"bonds_to_the_slab_Å": {"C1–Rh(s)": [1.89, 1.92, 1.97], "C2–Rh(s)": [2.21], "C4–Rh(s)": [2.1], "C7–Rh(s)": [2.09, 2.1, 2.12, 2.12]}, "own_bonds_Å": {"C2–O3": 1.2, "C2–C4": 1.51, "C4–H5": 1.1, "C4–C6": 1.52, "C6–C7": 1.5, "C6–O8": 1.22}, "bader_charge_e": -1.03, "bader_charges_e": {"C1": -0.4, "C2": 0.95, "O3": -1.05, "C4": -0.1, "H5": 0.08, "C6": 0.98, "C7": -0.42, "O8": -1.06}, "work_function_eV": {"clean": 5.15, "with_it": 5.78}, "d_band_centre_of_the_bonded_atoms_when_clean_eV": -1.73, "largest_move_of_a_slab_atom_Å": 0.25, "wavenumbers_cm-1": "312i 67 125 148 188 259 277 352 366 466 478 531 570 584 594 706 816 877 918 1055 1155 1595 1689 2968", "structure_Å": "C1 0.00 0.00 0.80; C2 -1.54 -1.01 1.38; O3 -1.35 -1.97 2.07; C4 -2.74 -0.09 1.31; H5 -2.66 0.68 2.09; C6 -4.08 -0.80 1.41; C7 -4.53 -1.52 0.18; O8 -4.80 -0.69 2.39; Rh(s) -0.74 -1.07 -0.67; Rh(s) -0.35 1.72 0.10; Rh(s) 1.78 -0.22 0.11; Rh(s) -2.76 0.73 -0.62; Rh(s) -5.19 -0.17 -1.31; Rh(s) -3.15 -1.87 -1.37; Rh(s) -4.54 -3.60 0.02; Rh(s) -6.61 -1.92 0.05"}}, "run_times": ["a search for a fragment's poses with the learned potential PET-MAD (80 atoms): 819 s on 16 vCPUs (AMD EPYC).", "a search for a step's saddles with the learned potential PET-MAD (80 atoms): 1,463 s on 16 vCPUs (Intel Xeon).", "rev-vdW-DF2 search for a saddle and its ends in our DFT code, with the learned potential PET-MAD choosing the steps, 2 runs (80 atoms): 685 to 1,576 s each on 16 vCPUs (Intel Xeon).", "rev-vdW-DF2 relaxation of a slab in our DFT code (72 atoms): 34 s on 16 vCPUs (AMD EPYC).", "rev-vdW-DF2 single point on a slab in our DFT code, with a search for lower electronic states, 3 runs (72 to 80 atoms): 25 to 1,290 s each on 16 vCPUs (AMD EPYC, Intel Xeon).", "r²SCAN+rVV10 single point on a slab in our DFT code, with a search for lower electronic states, 2 runs (72 to 80 atoms): 122 to 258 s each on 16 vCPUs (AMD EPYC, Intel Xeon).", "optB88-vdW single point on a slab in our DFT code, with a search for lower electronic states, 2 runs (72 to 80 atoms): 38 to 53 s each on 16 vCPUs (AMD EPYC).", "RPBE single point on a slab in our DFT code, with a search for lower electronic states, 2 runs (72 to 80 atoms): 29 to 60 s each on 16 vCPUs (AMD EPYC).", "searches for saddles and their ends with a learned potential, and not DFT (80 atoms): 9 s on one shared H100.", "rev-vdW-DF2 force constants of an adsorbate by finite differences in our DFT code, 2 runs (80 atoms): 492 to 750 s each on 16 vCPUs (AMD EPYC, Intel Xeon)."]}